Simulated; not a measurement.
{"formula": "BaAs2", "space_group": "Pc", "property": "self-trapping of a carrier as a small polaron", "of": {"carrier": "hole"}, "method": {"name": "r²SCAN+rVV10 supercell at one k-point, searched from several distortions in PBEsol, with the carrier's self-interaction avoided by taking its energy from an orbital of the distorted, neutral cell and its forces from a run with a twentieth of it", "program": "VASP 6.6.1, with our DFT code for the permittivities", "known_error": "In 34 cases in oxides and halides, of which only three were free holes, it agreed with measurement on whether a carrier traps itself."}, "notes": ["A starting distortion around a single atom was calculated for As, and for no other element.", "Only a few of the crystal's bonds and sites were distorted, so a trap elsewhere isn't ruled out."], "caution": "The crystal's structure or ground state is in some doubt; see the notes after the results.", "structure": {"cell": {"a": 6.58, "b": 12.606, "c": 8.099, "beta": 127.96}, "sites": [["Ba", "2a", 0, 0.0771, 0], ["Ba", "2a", 0.2791, 0.2741, 0.5697], ["Ba", "2a", 0.5516, 0.4163, 0.2027], ["As", "2a", 0.1051, 0.4885, 0.2394], ["As", "2a", 0.4305, 0.0777, 0.9055], ["As", "2a", 0.5727, 0.1083, 0.4622], ["As", "2a", 0.7189, 0.155, 0.2526], ["As", "2a", 0.8529, 0.3439, 1.0026], ["As", "2a", 0.898, 0.3467, 0.7138]], "relaxed_in": "r²SCAN+rVV10", "starting_structure": "a measured one from the Crystallography Open Database"}, "values": {"trapping_energy_eV": 0.0}, "ground_state": {"method": "r²SCAN+rVV10", "program": "our DFT code", "energy_above_hull_meV_per_atom": 0, "magnetic_order": "none"}, "notes_on_the_results": {"notes": ["The supercell has 54 atoms, and its images lie 10.4 Å apart. In that cell, at one mean-value k-point, away from Γ, VASP relaxed seven starting distortions with PBEsol, in which none bound the hole, and then the likeliest of them with r²SCAN+rVV10. In r²SCAN+rVV10, at that k-point, the undistorted cell's highest filled orbital is 84% on As and 16% on Ba, counting only what lies within spheres about the atoms.", "No self-trapped hole was found. From the likeliest starting structure it spread too far to count as localised in both functionals, even when the forces that it exerts on the atoms were artificially increased. So the trapping energy is given as 0. A large polaron, wider than the cell, isn't ruled out.", "The remaining notes are on the crystal's structure and ground state.", "At its size, the gap in r²SCAN+rVV10 is typically 20 to 40% too narrow, by our tests, and can be under half the real one."]}, "run_times": {"this_property": ["Our DFT code, r²SCAN single point (18 atoms, 18 k-points): 29 s on 4 vCPUs (AMD EPYC).", "Our DFT code, r²SCAN single point (18 atoms, 80 k-points): 26 s on 16 vCPUs (AMD EPYC).", "Our DFT code, r²SCAN single point with band energies, 2 runs (18 atoms, 48 k-points): 47 s (bands at 21 k-points) and 56 s (bands at 108 k-points) on 16 vCPUs (AMD EPYC).", "Our DFT code, r²SCAN DFPT Γ-point phonons, permittivity and Born charges with their ground state (18 atoms, 80 k-points, 196-point k-mesh for the density and further k-points of its own for the field's response): 11 min on 16 vCPUs (AMD EPYC).", "pydefect, finite-size charge corrections: 3 s on 4 vCPUs (AMD EPYC)."]}}